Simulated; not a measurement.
{"formula": "PtCuZn3Sn2", "space_group": "P6_3/mmc", "property": "optical response and colour of a metal", "method": {"name": "r²SCAN", "program": "dft", "known_error": "In our tests on 21 metals, its reflectance near 633 nm missed the measured one by 4 percentage points in the median, but by 19 to 28 in copper, TiN and AuAl₂, and in an earlier test by 38 in VN."}, "notes": ["The spectrum is that of independent particles, without local fields or spin–orbit coupling. The free electrons' damping isn't calculated, but taken as 0.1 eV. The transitions between bands are smeared by 0.1 eV, and their lifetimes, which would smooth peaks and dips, are left out.", "A reflectance is a flat surface's at normal incidence, and the colour is that of its mirror reflection in daylight. They and ε are means over polarisations. The film is free-standing and has that mean ε, and the sunlight is AM1.5G. The sphere is far smaller than the wavelength, and a value for a range is a mean over photon energy.", "The lowest plasmon is taken as the first energy at which ε₁ rises through zero with an ε₂ under 2, or under 5 if that zero is sharp. The strongest peak of energy loss can lie far higher. Over 8 eV ε₁ often grazes zero, so the plasmon can be many eV wide, and another zero could have counted. Its energy hasn't been tested against measurement.", "The remaining notes are on the crystal's structure and ground state.", "r²SCAN puts grey tin, the reference for Sn, about 0.1 eV per atom too far below white tin, the metal (against the real difference in Mehl et al., arXiv:2010.07168). So a metal's formation energy can be about 0.1 eV too high for each Sn atom, as our fit to measured intermetallics also finds, with a wide scatter. That changes its energy above the hull only where elemental Sn is a competing phase."], "values": {"unscreened_plasma_energy_of_free_electrons_eV": 5.63, "least_unscreened_plasma_energy_over_polarisations_eV": 4.38, "polarisation_of_plasmon_and_onset": "across c", "lowest_plasmon_eV": 13.77, "interband_onset_eV": null, "reflectance_percent": {"450 nm": 66, "550 nm": 68, "633 nm": 69, "650 nm": 68}, "permittivity_at_633_nm": {"ε1": -13, "ε2": 31}, "interband_ε2": {"0.5 eV": 54, "0.75 eV": 34, "1 eV": 30, "1.25 eV": 32, "1.5 eV": 41, "2 eV": 29, "3 eV": 12, "5 eV": 6.5}, "plasmonic_quality_−ε1/ε2_at_633_nm": 0.42, "colour_CIELAB": {"L*": 86, "a*": 0, "b*": 1, "C*": 1}, "sunlight_absorbed_by_an_opaque_piece_percent": 32, "daylight_through_a_10_nm_film_percent": 15, "width_of_hyperbolic_range_eV": 0.0, "absorption_of_a_small_sphere_in_water_um2_per_um3": {"400 to 700 nm": 12, "700 to 1350 nm": 3.7}, "mean_interband_ε2_from_800_to_2500_nm": 35}, "structure": {"cell": {"a": 4.295, "c": 15.398}, "sites": [["Pt", "2a", 0, 0, 0], ["Cu", "2c", "1/3", "2/3", 0.25], ["Zn", "2d", "1/3", "2/3", 0.75], ["Zn", "4e", 0, 0, 0.1706], ["Sn", "4f", "1/3", "2/3", 0.0743]], "relaxed_in": "r²SCAN", "starting_structure": "a calculated one, made by putting other elements into a structure from the Materials Project or the Crystallography Open Database and relaxing it with the learned potential PET-OMat"}, "ground_state": {"method": "r²SCAN", "program": "dft", "energy_above_hull_meV_per_atom": 49, "magnetic_order": "none"}, "notes_on_the_results": {"notes": ["The free electrons' plasma energy is 5.63 eV (6.2 across c and 4.4 along c). The plasmon is given for light polarised across c, where the crystal conducts best. That polarisation's ε₁ first rises through zero at 1.41 eV, but with an ε₂ of 33 that is too damped to count as a plasmon. The lowest zero that is sharp, or has little loss, is the plasmon at 13.77 eV.", "Up to 8 eV, the mean ε₂ of the transitions between bands has a local peak of 45 at 1.6 eV. For light polarised across c, the ε₂ of the transitions between bands is already over 1 at 0.3 eV, the lowest energy that is looked at, so no onset is given. A clear window, in which it stays under 1 just above the plasmon, is looked for only where the plasmon lies under 5 eV.", "At 633 nm, depending on the polarisation, it reflects 67% across c and 72% along c, a contrast of 6 points by the unrounded values.", "The absorption of a small sphere of it in water has no strong, clear peak between 0.5 and 5 eV, but rises to 82 μm² per μm³ by 5 eV. The sphere's plasmon needs ε₁ near −3.5 and a small ε₂.", "From 0.82 eV to 1.41 eV, ε₁ is negative for one polarisation and positive for another, and that is the widest of several such stretches. But to count as hyperbolic it has to be larger in size than ε₂ in both, and no such range is 0.05 eV wide. Within that stretch it comes nearest at 1.04 eV, where ε is −19 + 29i across c and 13 + 40i along c."]}, "run_times": {"this_property": ["r²SCAN single point with independent-particle optics (14 atoms, 300 k-points, 186 bands, k·p interpolation between the k-points): 2.2 min on 4 vCPUs (AMD EPYC)."]}}